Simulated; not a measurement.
{"formula": "BaIn2ZrF8", "space_group": "P2/m", "property": "effective masses", "method": {"name": "r²SCAN without spin–orbit coupling or phonons, as the bare bands' conductivity masses, averaged over each edge's carriers at 300 K", "program": "The DFT code and BoltzTraP2 26.3.1", "known_error": "In our tests against HSE06 with spin–orbit coupling, r²SCAN's mean masses were 8% off for the electrons of 12 semiconductors and 13% off for the holes of nine, which were mostly too light."}, "notes": ["A carrier's mass is the harmonic mean over directions.", "The distance to the next band is the least at one k-point, among the states within 0.1 eV of the edge.", "Coordinates of k are in the reciprocal axes of the conventional cell.", "The remaining notes are on the crystal's structure and ground state.", "The gap of a halide in r²SCAN is typically 25 to 35% too narrow, by our tests."], "structure": {"cell": {"a": 4.401, "b": 7.918, "c": 6.483, "beta": 93.52}, "sites": [["Ba", "1a", 0, 0, 0], ["In", "2l", 0.5, 0.2493, 0.5], ["Zr", "1b", 0, 0.5, 0], ["F", "2m", 0.4981, 0, 0.2471], ["F", "2n", 0.389, 0.5, 0.1775], ["F", "4o", 0.101, 0.3014, 0.8141]], "relaxed_in": "r²SCAN", "starting_structure": "a calculated one from the Alexandria database"}, "values": {"electron_mass_mₑ": 0.71, "electron_masses_by_direction_mₑ": {"along a": 0.39, "along b": 1.1, "normal to the ab plane": 1.3}, "electron_density_of_states_mass_mₑ": 0.82, "effective_density_of_conduction_states_at_300_K_per_cm3": 1.9e+19, "conduction_bottom_at": "zone-boundary point k = (0.5, 0, 0)", "distance_to_the_next_conduction_band_eV": 0.92, "hole_mass_mₑ": 1.6, "hole_masses_by_direction_mₑ": {"along b": 0.93, "at 10° from the normal to the bc plane": 1.6, "at 10° from c": 6.0}, "hole_density_of_states_mass_mₑ": 1.9, "effective_density_of_valence_states_at_300_K_per_cm3": 6.5e+19, "valence_top_at": "zone-boundary point k = (0.5, 0, −0.5)", "distance_to_the_next_valence_band_eV": 0.68}, "ground_state": {"method": "r²SCAN", "program": "dft", "energy_above_hull_meV_per_atom": 141, "magnetic_order": "none"}, "run_times": {"this_property": ["r²SCAN single point with band energies, 5 runs (12 atoms, 40 k-points): from 8 s (bands at 78 k-points) to 13 s (bands at 257 k-points) on 16 vCPUs (AMD EPYC), summing to 54 s.", "r²SCAN single point with band energies (12 atoms, 40 k-points, bands at 20 k-points): 11 s on 4 vCPUs (AMD EPYC).", "BoltzTraP2, band interpolation and Boltzmann transport (12 atoms, 2 bands, 607 irreducible k-points): 27 s on 4 vCPUs (Intel Xeon).", "Together these used 17 vCPU-minutes."]}}